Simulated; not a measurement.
{"material": "amorphous SiO₂/largely crystalline HfO₂ with an oxide layer of 75% Tb and 25% Mg", "family": "dipole layers between amorphous silica and largely crystalline hafnia", "design": {"dopant": "Tb", "codopant": "Mg", "share": 25}, "added_cations_1e14_per_cm2": {"Mg": 1.81, "Tb": 5.44}, "method": "Learned potentials made this structure. NEP89 quenched the two films, and PET-MAD relaxed them, and then, with every mass set to 25 u, melted the middle of the stack at 5000 K, held it at 3200 K for 4.5 ps, cooled it to 1400 K in 9 ps and then to 100 K, and relaxed it. r²SCAN in our DFT code at 500 eV (PAW, Γ point, dipole correction) then relaxed it for up to 12 steps, towards 0.12 eV/Å. Atoms tagged 0 stayed where the potentials put them, and those tagged 2 moved as one body. The undoped stacks' and crystalline oxides' values were calculated beforehand in our DFT code, with the same PAW files. A threshold shift is the vacuum step of a blank, which is the same stack with a layer of HfO₂, less this stack's. The learned potential is poor for open 4f shells, so it melted Y in place of Tb, and only the DFT relaxation tells the two apart. There Tb is trivalent, with its 4f electrons held in the core, so their levels are left out of the gap.", "check_against_measurements": "This method missed its check: for six elements, differences between mean shifts were 0.32 V off, where 0.25 was allowed and predicting no change gives 0.44. That supports a large change's direction, and not its size. The other quantities are unchecked. No measured shift was compared for Tb.", "limits": "There is no silicon channel, gate metal or fixed charge, and the layer was put at the interface by hand. The potentials have no explicit long-range electrostatics. PET-MAD's energies favour large dipoles more than r²SCAN's do, so it probably exaggerates differences between layers. The slab's free faces can set its gap. The melt's height is fixed by an assumed volume for each oxide, which the added thickness mostly repeats.", "note": "This is one small glass. Its step scatters from glass to glass by 0.6 to 1.2 V, depending on the layer, so only the mean of many is a prediction. A state's shares are as our DFT code divides it among the atoms, and another division would give other shares.", "caution": "Some of these results are doubtful; see the notes after them.", "zero_of_the_shifts": "The blank only adds HfO₂ to HfO₂, which should shift nothing, yet its vacuum step lies 0.26 ± 0.05 V from that of the stack with no layer, for an unknown cause. So the zero of these shifts is unsure by about that much, and those from the blank were mostly more negative than the measured ones.", "threshold_shift_of_all_cells_V": {"mean": -0.389, "standard_error": 0.071, "cells": 128, "mean_from_the_stack_with_no_layer": -0.124}, "r2SCAN": {"vacuum_step_hafnia_less_silica_eV": -0.599, "slab_gap_eV": 3.702, "highest_filled_state_shares": {"Si": 0.0, "O": 0.94, "Hf": 0.03, "Mg": 0.0, "Tb": 0.02}, "lowest_empty_state_shares": {"Si": 0.07, "O": 0.57, "Hf": 0.17, "Mg": 0.12, "Tb": 0.07}, "threshold_shift_V": -1.254, "largest_force_left_eV_per_angstrom": 0.085, "dopants": {"Mg": {"effective_coordination_number": 3.6, "oxygen_bond_angstrom": 1.995, "share_of_its_oxygens_on_Si": 0.75, "share_of_its_oxygens_on_Hf": 0.38}, "Tb": {"effective_coordination_number": 6.04, "oxygen_bond_angstrom": 2.302, "share_of_its_oxygens_on_Si": 0.23, "share_of_its_oxygens_on_Hf": 0.84}}, "Si_O_Si_bridges": 43, "oxygens_on_one_Si": 10, "O_O_bonds": 0}, "structure_from_the_learned_potentials": {"cell_angstrom": [10.5, 10.5, 29.0], "elements": "Si Si Si O O O O O Si O O O O O O O O O Si O Si O O O Si O O O O O Si O Si O O Si Si O Si Si Si O O O Si O O O Si O O Si O Si Si O O O O O O O O Si O O O Si Si O Si Si Hf O O Hf Hf O Hf O O O O O O Hf O Hf O Hf Hf O O Hf Hf O O O O Hf O O Hf O O O O Hf Hf Hf O Hf O O O O O Hf O O O O O Hf O Hf Hf O Hf O O O Hf O Hf O O O O O Hf O O O Mg Tb Tb O Tb Tb O O O Tb O O Tb O O O Mg O O", "tags": "1010001100100101101101001010101101011000111101100110110100011001010110001221222122211212222212121222111211211122111121211121212211112222212111211111111111111111111", "positions_angstrom": [[5.034, 9.494, 10.567], [5.356, 6.507, 5.85], [5.514, 1.578, 9.173], [4.18, 5.397, 5.689], [1.628, 4.806, 5.618], [1.114, 8.47, 7.784], [4.731, 2.396, 10.356], [4.191, 6.372, 12.928], [8.049, 5.33, 6.062], [6.78, 2.412, 8.515], [8.875, 0.752, 12.537], [6.089, 2.103, 5.998], [2.906, 4.525, 7.914], [5.451, 4.227, 12.136], [0.042, 10.028, 5.986], [9.221, 3.27, 11.741], [1.236, 8.685, 16.697], [6.75, 5.894, 5.257], [2.874, 5.618, 9.146], [5.237, 9.494, 12.127], [1.043, 8.726, 6.192], [5.431, 8.102, 9.79], [2.514, 9.02, 5.633], [9.442, 9.755, 8.318], [0.298, 1.731, 9.497], [4.476, 9.098, 7.536], [5.911, 0.137, 9.784], [7.927, 3.803, 6.571], [1.999, 9.808, 12.486], [8.487, 1.21, 6.767], [10.03, 4.21, 10.716], [1.403, 0.898, 10.316], [0.017, 8.71, 8.942], [0.148, 5.212, 11.885], [3.513, 2.834, 5.977], [5.513, 2.636, 11.764], [8.557, 1.834, 11.404], [0.571, 7.324, 5.532], [4.574, 1.642, 6.35], [4.758, 7.742, 8.37], [4.13, 5.117, 11.872], [9.282, 1.367, 10.023], [6.999, 2.147, 11.366], [7.846, 10.141, 14.683], [0.358, 5.767, 5.971], [0.55, 3.289, 9.861], [0.826, 8.903, 10.367], [5.62, 6.753, 7.433], [9.351, 6.058, 8.497], [1.508, 5.855, 9.905], [9.061, 5.0, 9.692], [4.083, 9.208, 5.956], [4.039, 5.351, 10.288], [1.376, 4.893, 12.94], [9.804, 0.37, 7.19], [9.665, 7.399, 9.382], [4.896, 7.964, 5.231], [0.142, 5.61, 7.592], [4.504, 1.344, 7.954], [10.249, 0.669, 14.689], [2.741, 4.327, 12.298], [0.369, 1.413, 7.894], [4.37, 0.25, 5.532], [3.131, 6.829, 14.085], [9.456, 5.36, 5.236], [3.422, 9.741, 10.234], [3.315, 7.041, 8.537], [1.995, 10.021, 10.918], [8.723, 0.859, 14.161], [8.207, 6.273, 7.383], [3.06, 4.377, 6.29], [7.349, 2.369, 6.979], [6.476, 7.44, 18.183], [9.895, 5.23, 23.713], [6.398, 8.037, 23.768], [10.228, 2.507, 18.607], [1.149, 9.188, 23.337], [9.897, 10.48, 23.714], [8.146, 3.938, 23.342], [4.725, 6.4, 18.064], [1.147, 7.718, 21.946], [1.145, 5.194, 21.754], [2.896, 5.231, 23.708], [1.439, 3.713, 18.51], [8.141, 2.338, 14.583], [2.897, 1.355, 22.238], [6.476, 4.006, 19.774], [8.149, 9.187, 23.341], [6.394, 2.788, 23.769], [6.396, 1.351, 22.243], [1.146, 3.938, 23.336], [8.144, 2.467, 21.955], [6.458, 6.467, 20.098], [2.898, 6.605, 22.238], [8.205, 5.029, 19.646], [4.655, 10.444, 21.756], [6.304, 1.095, 20.107], [2.898, 8.041, 23.764], [4.652, 5.195, 21.757], [4.647, 3.938, 23.339], [1.084, 6.388, 17.886], [2.886, 6.061, 20.134], [1.202, 10.12, 19.521], [8.148, 7.718, 21.952], [2.365, 0.532, 14.868], [8.043, 8.644, 17.405], [8.146, 5.191, 21.758], [1.214, 2.04, 15.101], [9.906, 7.625, 17.041], [2.952, 2.156, 18.147], [4.649, 7.719, 21.95], [9.895, 1.352, 22.241], [2.907, 1.16, 20.092], [8.04, 6.145, 17.981], [2.977, 9.16, 19.088], [6.182, 9.023, 19.407], [8.146, 10.442, 21.759], [6.766, 10.02, 16.325], [6.396, 5.228, 23.715], [9.962, 3.942, 19.974], [9.839, 6.441, 20.148], [1.18, 1.032, 18.055], [1.145, 10.444, 21.754], [8.516, 3.844, 16.121], [9.9, 8.04, 23.764], [4.669, 10.334, 19.672], [4.65, 9.188, 23.339], [1.145, 2.467, 21.947], [0.999, 5.402, 19.679], [0.981, 3.881, 14.119], [4.552, 0.942, 17.989], [9.921, 1.074, 20.009], [6.398, 6.602, 22.242], [4.647, 2.469, 21.949], [9.896, 6.603, 22.24], [6.397, 10.478, 23.717], [2.898, 10.481, 23.707], [7.588, 0.778, 17.637], [2.895, 2.791, 23.762], [9.701, 5.445, 16.075], [4.756, 5.2, 19.664], [2.579, 2.886, 16.273], [9.897, 2.79, 23.766], [10.186, 9.032, 18.963], [0.785, 7.023, 11.158], [1.314, 4.822, 16.398], [8.196, 10.076, 19.436], [8.43, 3.398, 18.092], [4.171, 10.372, 13.772], [6.256, 2.496, 18.252], [5.397, 8.559, 16.758], [4.203, 3.588, 18.643], [3.219, 8.36, 14.546], [0.961, 9.232, 14.622], [1.644, 6.526, 13.26], [5.424, 0.647, 15.396], [3.198, 7.855, 17.15], [6.529, 3.608, 16.211], [2.956, 6.013, 15.464], [10.322, 2.805, 16.46], [6.032, 2.376, 14.773], [9.803, 8.02, 15.176], [4.998, 1.916, 13.095]]}, "structure_after_r2SCAN": {"cell_angstrom": [10.5, 10.5, 29.0], "elements": "Si Si Si O O O O O Si O O O O O O O O O Si O Si O O O Si O O O O O Si O Si O O Si Si O Si Si Si O O O Si O O O Si O O Si O Si Si O O O O O O O O Si O O O Si Si O Si Si Hf O O Hf Hf O Hf O O O O O O Hf O Hf O Hf Hf O O Hf Hf O O O O Hf O O Hf O O O O Hf Hf Hf O Hf O O O O O Hf O O O O O Hf O Hf Hf O Hf O O O Hf O Hf O O O O O Hf O O O Mg Tb Tb O Tb Tb O O O Tb O O Tb O O O Mg O O", "tags": "1010001100100101101101001010101101011000111101100110110100011001010110001221222122211212222212121222111211211122111121211121212211112222212111211111111111111111111", "positions_angstrom": [[5.071, 9.494, 10.541], [5.356, 6.507, 5.85], [5.529, 1.556, 9.169], [4.18, 5.397, 5.689], [1.628, 4.806, 5.618], [1.114, 8.47, 7.784], [4.758, 2.324, 10.39], [4.27, 6.358, 12.884], [8.049, 5.33, 6.062], [6.78, 2.412, 8.515], [8.926, 0.742, 12.525], [6.089, 2.103, 5.998], [2.906, 4.525, 7.914], [5.511, 4.211, 12.086], [0.042, 10.028, 5.986], [9.291, 3.267, 11.74], [1.354, 8.661, 16.678], [6.75, 5.894, 5.257], [2.887, 5.613, 9.144], [5.305, 9.528, 12.093], [1.043, 8.726, 6.192], [5.44, 8.086, 9.783], [2.514, 9.02, 5.633], [9.442, 9.755, 8.318], [0.34, 1.734, 9.497], [4.476, 9.098, 7.536], [5.963, 0.105, 9.725], [7.927, 3.803, 6.571], [2.042, 9.741, 12.46], [8.487, 1.21, 6.767], [10.094, 4.218, 10.716], [1.443, 0.892, 10.313], [0.017, 8.71, 8.942], [0.215, 5.207, 11.902], [3.513, 2.834, 5.977], [5.576, 2.611, 11.771], [8.616, 1.835, 11.403], [0.571, 7.324, 5.532], [4.574, 1.642, 6.35], [4.758, 7.742, 8.37], [4.192, 5.101, 11.834], [9.328, 1.37, 10.018], [7.059, 2.142, 11.347], [7.99, 10.106, 14.688], [0.358, 5.767, 5.971], [0.607, 3.289, 9.859], [0.852, 8.899, 10.348], [5.62, 6.753, 7.433], [9.351, 6.058, 8.497], [1.531, 5.861, 9.917], [9.101, 4.994, 9.698], [4.083, 9.208, 5.956], [4.08, 5.331, 10.249], [1.453, 4.881, 12.945], [9.804, 0.37, 7.19], [9.664, 7.402, 9.37], [4.896, 7.964, 5.231], [0.142, 5.61, 7.592], [4.504, 1.344, 7.954], [10.377, 0.658, 14.637], [2.803, 4.32, 12.265], [0.369, 1.413, 7.894], [4.37, 0.25, 5.532], [3.244, 6.803, 14.077], [9.456, 5.36, 5.236], [3.46, 9.748, 10.205], [3.315, 7.041, 8.537], [2.035, 10.005, 10.903], [8.838, 0.843, 14.155], [8.207, 6.273, 7.383], [3.06, 4.377, 6.29], [7.349, 2.369, 6.979], [6.585, 7.395, 18.184], [9.996, 5.2, 23.74], [6.5, 8.007, 23.795], [10.337, 2.48, 18.63], [1.25, 9.158, 23.364], [9.998, 10.45, 23.741], [8.247, 3.907, 23.369], [4.823, 6.373, 18.086], [1.248, 7.688, 21.974], [1.247, 5.164, 21.782], [2.997, 5.2, 23.735], [1.554, 3.686, 18.545], [8.268, 2.315, 14.598], [2.998, 1.324, 22.265], [6.584, 3.99, 19.795], [8.25, 9.157, 23.368], [6.495, 2.757, 23.796], [6.497, 1.321, 22.271], [1.248, 3.908, 23.363], [8.246, 2.436, 21.982], [6.569, 6.454, 20.107], [2.999, 6.574, 22.265], [8.313, 5.0, 19.669], [4.756, 10.413, 21.783], [6.41, 1.062, 20.128], [2.999, 8.01, 23.791], [4.754, 5.164, 21.784], [4.748, 3.908, 23.366], [1.229, 6.374, 17.916], [2.993, 6.036, 20.163], [1.318, 10.115, 19.559], [8.249, 7.687, 21.979], [2.474, 0.505, 14.847], [8.171, 8.615, 17.47], [8.247, 5.161, 21.785], [1.337, 2.016, 15.115], [10.042, 7.608, 17.078], [3.064, 2.13, 18.18], [4.751, 7.688, 21.977], [9.996, 1.322, 22.268], [3.012, 1.139, 20.116], [8.141, 6.088, 17.98], [3.084, 9.152, 19.096], [6.258, 8.998, 19.382], [8.247, 10.412, 21.786], [6.934, 9.982, 16.347], [6.498, 5.198, 23.742], [10.068, 3.914, 19.995], [9.942, 6.415, 20.161], [1.294, 1.009, 18.076], [1.246, 10.413, 21.781], [8.645, 3.839, 16.154], [10.001, 8.009, 23.792], [4.778, 10.315, 19.701], [4.752, 9.158, 23.366], [1.246, 2.437, 21.974], [1.109, 5.379, 19.706], [1.099, 3.857, 14.126], [4.656, 0.916, 18.011], [10.042, 1.048, 20.037], [6.5, 6.572, 22.269], [4.749, 2.438, 21.976], [9.997, 6.573, 22.267], [6.499, 10.448, 23.744], [3.0, 10.45, 23.734], [7.728, 0.748, 17.661], [2.996, 2.76, 23.789], [9.86, 5.417, 16.107], [4.861, 5.182, 19.694], [2.702, 2.836, 16.295], [9.998, 2.76, 23.793], [10.332, 9.014, 18.97], [0.844, 7.039, 11.187], [1.467, 4.787, 16.428], [8.306, 10.034, 19.47], [8.549, 3.371, 18.113], [4.319, 10.34, 13.842], [6.364, 2.473, 18.264], [5.546, 8.517, 16.722], [4.301, 3.57, 18.683], [3.332, 8.333, 14.537], [1.051, 9.186, 14.598], [1.735, 6.506, 13.283], [5.6, 0.642, 15.437], [3.332, 7.85, 17.166], [6.661, 3.606, 16.224], [3.106, 5.975, 15.447], [10.443, 2.774, 16.475], [6.169, 2.375, 14.795], [9.865, 8.006, 15.228], [5.099, 1.918, 13.13]]}, "notes_on_the_results": {"known_limit": "Where our DFT code holds a lanthanide's 4f shell in the core, it uses pslibrary's PAW files with an added f projector. That projector was set by agreement with VASP, so a repeat in VASP isn't wholly independent. "}, "run_times": ["melt and quench of 2 cells with the learned potential PET-MAD, 64 runs (163 atoms): 2,876 to 5,284 s each on 4 vCPUs (AMD EPYC, Intel Xeon).", "r²SCAN relaxation in our DFT code, 128 runs (163 atoms): 132 to 1,214 s each on 16 vCPUs (AMD EPYC, Intel Xeon).", "HSE06 single point in our DFT code, 4 runs (163 atoms): 536 to 1,090 s each on 16 vCPUs (AMD EPYC, Intel Xeon)."]}